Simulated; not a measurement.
{"formula": "Ce2Zn5Pb", "space_group": "Cmcm", "property": "electric field gradients and quadrupole couplings", "method": {"name": "r²SCAN", "program": "dft", "known_error": "In our tests on 74 crystals, none a known magnet or with a U, 83 quadrupole couplings lay typically 10% from the measured ones, but small ones can be far off, and in four salts with nearly degenerate d orbitals Fe's Mössbauer splittings were mostly 1.6 to 3 times too large."}, "notes": ["The gradients are for atoms at rest. Vzz is the tensor's principal value of largest size. A coupling is the size of eQVzz/h, for the isotope's tabulated quadrupole moment Q (Stone, IAEA, INDC(NDS)-0833, 2021). A site's number counts its element's sites in the structure's order.", "Spin–orbit coupling is left out, which can move the gradients at and beside Ce and Pb. In our tests it moved some heavy elements' by next to nothing, and Bi's in Bi₂Se₃ by over half.", "We haven't compared a gradient at Pb with measurement, so the known error doesn't cover it.", "The gradients are those of the magnetic state, whose order, uneven filling of the orbitals or slight distortion can give a site a gradient or an asymmetry that the structure's symmetry forbids. Where it makes a site's atoms differ, the largest is given. An NQR line leaves out the hyperfine field of that order, which would split it.", "The remaining notes are on the crystal's structure and ground state.", "r²SCAN leaves the 4f electron of trivalent Ce at the Fermi level, which can make an insulator a metal. A partly filled 4f shell has several states in r²SCAN, and a calculation can end in one that is up to 0.1 eV per atom above the lowest.", "r²SCAN can give a metal moments that are too large, or that the real one lacks, and can choose the wrong order."], "caution": "Some of these results are doubtful; see the notes after them.", "values": {"sites": {"Ce1": {"Vzz_1e21_V_per_m2": null}, "Ce2": {"Vzz_1e21_V_per_m2": null}, "Zn1": {"Vzz_1e21_V_per_m2": 2.14, "asymmetry": 0.94, "Vzz_axis": "along a", "isotope": "67Zn", "quadrupole_coupling_size_MHz": 6.31, "highest_NQR_line_MHz": 1.68}, "Zn2": {"Vzz_1e21_V_per_m2": -3.38, "asymmetry": 0.93, "Vzz_axis": "at 31° to its shortest bond (to Zn)", "isotope": "67Zn", "quadrupole_coupling_size_MHz": 9.98, "highest_NQR_line_MHz": 2.67}, "Zn3": {"Vzz_1e21_V_per_m2": 2.29, "asymmetry": 0.89, "Vzz_axis": "at 87° to its shortest bond (to Zn)", "isotope": "67Zn", "quadrupole_coupling_size_MHz": 6.76, "highest_NQR_line_MHz": 1.82}, "Pb": {"Vzz_1e21_V_per_m2": -20.8, "asymmetry": 0.26}}}, "structure": {"cell": {"a": 4.502, "b": 16.647, "c": 9.09}, "sites": [["Ce", "4a", 0, 0, 0], ["Ce", "4c", 0, 0.2062, 0.25], ["Zn", "4c", 0, 0.3921, 0.25], ["Zn", "8f", 0, 0.1857, 0.6102], ["Zn", "8f", 0, 0.3397, 0.5129], ["Pb", "4c", 0, 0.5556, 0.25]], "relaxed_in": "r²SCAN", "starting_structure": "a measured one from the Crystallography Open Database"}, "ground_state": {"method": "r²SCAN", "program": "dft", "energy_above_hull_meV_per_atom": 0, "magnetic_order": "ferromagnetic", "kind_of_order_is_decided_in_this_method": false}, "notes_on_the_results": {"notes": ["In 10²¹ V/m², Vzz comes out as −6.43 (asymmetry 0.58) at Ce1 and −6.17 (asymmetry 0.19) at Ce2. That isn't given as a value, since the f shell may be partly filled, and this calculation can't be relied on for which of its orbitals are filled.", "At Pb, a coarser mesh of k-points may change the gradient by up to a quarter, or by 0.04 × 10²¹ V/m² where it is small.", "Where the asymmetry is near 1, Vzz's sign and axis say little.", "The remaining notes are on the crystal's structure and ground state.", "The magnetic order is undecided, since the lowest states are too close to rank with confidence."]}, "run_times": {"this_property": ["r²SCAN single point with electric field gradients (16 atoms, 600 k-points, spin-polarised): 5.2 min on 32 vCPUs (AMD EPYC).", "r²SCAN single point with electric field gradients (16 atoms, 270 k-points, spin-polarised): 11 min on 16 vCPUs (AMD EPYC).", "Together these used 5.7 vCPU-hours."]}}